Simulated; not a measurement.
{"formula": "OsTe2", "space_group": "Pnnm", "property": "refractive index and optical absorption", "method": {"name": "r²SCAN by independent particles, moved to HSE06's gap, without excitons, local fields, phonons or spin–orbit coupling", "program": "dft", "known_error": "In our tests on 54 crystals with direct gaps over 1.2 eV, it missed the refractive index measured below the gap by 3% on average, while Abbe numbers were about a quarter too high, and absorption near the edge was often only half the measured."}, "notes": ["If p, d or f levels of Os and Te form a band edge, spin–orbit coupling mixes them, which can brighten a weak or forbidden transition, though not one that parity forbids.", "The onsets share the error of HSE06's gap. In our tests on 13 compounds of Ru, Rh or Os without moments, to which it gave under 2.3 eV, HSE06's gap was always wider than the measured one, by 0.35 eV on average.", "Coordinates of k are in the reciprocal axes of the conventional cell."], "caution": "Some of these results are doubtful; see the notes after them.", "values": {"refractive_index_at_long_wavelengths": 3.85, "electronic_permittivity": 14.8, "refractive_index_at_589_nm": 4.8, "refractive_index_at_589_nm_by_polarisation": {"along a": 5.18, "along b": 4.78, "along c": 4.45}, "birefringence_at_long_wavelengths": 0.335, "birefringence_at_589_nm": 0.736, "abbe_number": null, "onset_of_direct_absorption_at_1_per_μm_eV": 1.81, "onset_above_band_gap_eV": 0.69, "onset_of_direct_absorption_at_10_per_μm_eV": 1.97, "direct_absorption_at_589_nm_per_μm": 16, "efficiency_of_an_ideal_solar_cell_0.5_μm_thick_by_direct_absorption_percent": 15.6}, "structure": {"cell": {"a": 5.32, "b": 6.436, "c": 4.072}, "sites": [["Os", "2a", 0, 0, 0], ["Te", "4g", 0.2224, 0.367, 0]], "relaxed_in": "r²SCAN", "starting_structure": "a calculated one from the Materials Cloud three-dimensional crystals database, as copied in the data set Massive Atomic Diversity"}, "ground_state": {"method": "r²SCAN", "program": "dft", "energy_above_hull_meV_per_atom": 0, "magnetic_order": "none"}, "notes_on_the_results": {"notes": ["Every transition is moved up by 0.40 eV, which makes the least direct gap 1.59 eV, as in HSE06. The band gap in HSE06 is 1.12 eV, and without phonons nothing is absorbed between the two.", "The transition across r²SCAN's least direct gap, at a point near k = (0, 0.28, 0), is weak: its Kane energy 2|p|²/m is 0.02 eV, as a mean over polarisations (0.00 along a, 0.00 along b and 0.05 along c). The first transition at that point whose mean Kane energy is 1 eV or more lies 0.43 eV higher.", "The polarisations' onsets lie close together: their spread, from where one reaches 1 per μm to where all do, is 0.07 eV.", "Up to 9 eV, the mean ε₂, smoothed, has peaks of 21 at 3.3 eV and 21 at 4.0 eV.", "Light of 589 nm lies above the direct gap, so the index there is the real part of a complex one, which we haven't tested and which can change fast with the wavelength. The mean index rises by 0.0336 from 656 to 486 nm, for an Abbe number of 113.1, which doesn't count, since the crystal absorbs at or near those wavelengths.", "Sunlight (AM1.5G) offers 43.7 mA/cm² above the band gap of 1.12 eV, of which a film 500 nm thick on a mirror, with no reflection at its front, absorbs 20.9 by direct transitions. With only the radiative loss of a perfect absorber with that gap, a film's efficiency would be 15.6%. With so indirect a gap a real film also absorbs with a phonon's help, as silicon does, and could be far more efficient.", "Spin–orbit coupling, which is left out, narrows the band gap by 0.06 eV, but hardly changes the least direct one.", "The remaining notes are on the crystal's structure and ground state.", "Without spin–orbit coupling, a narrow gap in r²SCAN of a compound of Sb, Te, Hg or Tl can be too wide as well as too narrow."]}, "run_times": {"this_property": ["HSE06 single point with band energies (6 atoms, 128 k-points, bands at 6 k-points): 27 s on 16 vCPUs (AMD EPYC).", "HSE06 single point (6 atoms, 128 k-points): 33 s on 16 vCPUs (AMD EPYC).", "r²SCAN single point with independent-particle optics, 2 runs (6 atoms, 240 k-points): 12 s (1 k-point for the optics, 20 empty bands) and 5.0 min (37 empty bands) on 4 vCPUs (AMD EPYC).", "Together these used 37 vCPU-minutes."]}}